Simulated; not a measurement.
{"formula": "Cs2MgU2S6", "space_group": "C2/m", "property": "electric field gradients and quadrupole couplings", "method": {"name": "r²SCAN+rVV10", "program": "dft", "known_error": "In our tests on 74 crystals, none a known magnet or with a U, 83 quadrupole couplings lay typically 10% from the measured ones, but small ones can be far off, and in four salts with nearly degenerate d orbitals Fe's Mössbauer splittings were mostly 1.6 to 3 times too large."}, "notes": ["The gradients are for atoms at rest. Vzz is the tensor's principal value of largest size. A coupling is the size of eQVzz/h, for the isotope's tabulated quadrupole moment Q (Stone, IAEA, INDC(NDS)-0833, 2021). A site's number counts its element's sites in the structure's order.", "Spin–orbit coupling is left out, which can move the gradients at and beside U. In our tests it moved some heavy elements' by next to nothing, and Bi's in Bi₂Se₃ by over half.", "The gradients are those of the magnetic state, whose order, uneven filling of the orbitals or slight distortion can give a site a gradient or an asymmetry that the structure's symmetry forbids. Where it makes a site's atoms differ, the largest is given. An NQR line leaves out the hyperfine field of that order, which would split it.", "The remaining notes are on the crystal's structure and ground state.", "A partly filled 5f shell has several states in r²SCAN, and a calculation can end in one that is up to 0.1 eV per atom above the lowest, with another gap and another ranking of the magnetic orders.", "The ground state's moments on uranium are the spins alone, without the orbital moments that spin–orbit coupling brings. The real moments on uranium, and their order, may be quite different, or they may vanish.", "r²SCAN puts the filled 5f levels of uranium too high and the empty ones too low, which can close a gap, and then makes its magnetic order unreliable.", "r²SCAN+rVV10 can give a metal moments that are too large, or that the real one lacks, and can choose the wrong order."], "caution": "Some of these results are doubtful; see the notes after them.", "values": {"sites": {"Cs": {"Vzz_1e21_V_per_m2": -14.5, "asymmetry": 0.04, "isotope": "133Cs", "quadrupole_coupling_size_MHz": 1.2, "highest_NQR_line_MHz": 0.257}, "Mg": {"Vzz_1e21_V_per_m2": -0.36, "asymmetry": 0.64, "Vzz_axis": "towards a neighbouring S", "isotope": "25Mg", "quadrupole_coupling_size_MHz": 1.74, "highest_NQR_line_MHz": 0.489}, "U": {"Vzz_1e21_V_per_m2": null}, "S1": {"Vzz_1e21_V_per_m2": 1.74, "asymmetry": 0.05, "isotope": "33S", "quadrupole_coupling_size_MHz": 2.92, "highest_NQR_line_MHz": 1.46}, "S2": {"Vzz_1e21_V_per_m2": 1.71, "asymmetry": 0.42, "isotope": "33S", "quadrupole_coupling_size_MHz": 2.87, "highest_NQR_line_MHz": 1.47}}}, "structure": {"cell": {"a": 6.86, "b": 11.878, "c": 8.47, "beta": 105.4}, "sites": [["Cs", "4g", 0, 0.1641, 0], ["Mg", "2c", 0, 0, 0.5], ["U", "4h", 0, 0.3341, 0.5], ["S", "4i", 0.2713, 0, 0.3262], ["S", "8j", 0.2243, 0.1673, 0.6774]], "relaxed_in": "r²SCAN+rVV10", "starting_structure": "a calculated one from the Alexandria database"}, "ground_state": {"method": "r²SCAN+rVV10", "program": "dft", "energy_above_hull_meV_per_atom": 26, "magnetic_order": "ferromagnetic", "kind_of_order_is_decided_in_this_method": false}, "notes_on_the_results": {"notes": ["In 10²¹ V/m², Vzz comes out as +13.9 (asymmetry 0.07) at U. That isn't given as a value, since the f shell may be partly filled, and this calculation can't be relied on for which of its orbitals are filled.", "At Cs, S1 and S2, a coarser mesh of k-points may change the gradient by up to a quarter, or by 0.04 × 10²¹ V/m² where it is small.", "The remaining notes are on the crystal's structure and ground state.", "The magnetic order is undecided, since the lowest states are too close to rank with confidence.", "The ground state's bands, in r²SCAN+rVV10, touch or overlap only slightly, and that functional can close a real gap."]}, "run_times": {"this_property": ["r²SCAN+rVV10 single point with electric field gradients, 2 runs (11 atoms, spin-polarised): 83 s (294 k-points) and 2.4 min (576 k-points) on 16 vCPUs (AMD EPYC)."]}}